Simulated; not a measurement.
{"formula": "Sr2Sn(OH)8", "space_group": "P2_1/c", "property": "electric field gradients and quadrupole couplings", "method": {"name": "r²SCAN+rVV10", "program": "dft", "known_error": "In our tests on 74 crystals, 83 quadrupole couplings of various elements lay typically 10% from the measured ones, and within 25% four times in five, though small ones can be far off."}, "notes": ["The gradients are for atoms at rest. Vzz is the tensor's principal value of largest size. A coupling is the size of eQVzz/h, for the isotope's tabulated quadrupole moment Q (Stone, IAEA, INDC(NDS)-0833, 2021). A site's number counts its element's sites in the structure's order.", "Spin–orbit coupling is left out, which can move the gradients at and beside Sn. In our tests it moved some heavy elements' by next to nothing, and Bi's in Bi₂Se₃ by over half.", "Our tests had no ²H. Where water or a CH₃, NH₃ or NH₄ group turns, a measured coupling is an average, and can be far smaller.", "The remaining notes are on the crystal's structure and ground state.", "The gap in r²SCAN+rVV10 is typically 20 to 30% too narrow, by our tests."], "caution": "Some of these results are doubtful; see the notes after them.", "values": {"sites": {"Sr": {"Vzz_1e21_V_per_m2": 6.17, "asymmetry": 0.19, "isotope": "87Sr", "quadrupole_coupling_size_MHz": 45.5, "highest_NQR_line_MHz": 7.56}, "Sn": {"Vzz_1e21_V_per_m2": 6.22, "asymmetry": 0.42}, "O1": {"Vzz_1e21_V_per_m2": 11.6, "asymmetry": 0.65, "Vzz_axis": "towards a neighbouring H", "isotope": "17O", "quadrupole_coupling_size_MHz": 7.21, "highest_NQR_line_MHz": 2.02}, "O2": {"Vzz_1e21_V_per_m2": 8.86, "asymmetry": 0.82, "Vzz_axis": "at 15° to the line to its nearest atom, an H", "isotope": "17O", "quadrupole_coupling_size_MHz": 5.48, "highest_NQR_line_MHz": 1.49}, "O3": {"Vzz_1e21_V_per_m2": 10.2, "asymmetry": 0.7, "Vzz_axis": "at 14° to the line to its nearest atom, an H", "isotope": "17O", "quadrupole_coupling_size_MHz": 6.32, "highest_NQR_line_MHz": 1.76}, "O4": {"Vzz_1e21_V_per_m2": 12.8, "asymmetry": 0.05, "Vzz_axis": "towards a neighbouring H", "isotope": "17O", "quadrupole_coupling_size_MHz": 7.9, "highest_NQR_line_MHz": 2.37}, "H1": {"Vzz_1e21_V_per_m2": 4.17, "asymmetry": 0.05, "isotope": "2H", "quadrupole_coupling_size_MHz": 0.288, "highest_NQR_line_MHz": 0.22}, "H2": {"Vzz_1e21_V_per_m2": 2.88, "asymmetry": 0.06, "isotope": "2H", "quadrupole_coupling_size_MHz": 0.199, "highest_NQR_line_MHz": 0.152}, "H3": {"Vzz_1e21_V_per_m2": 3.12, "asymmetry": 0.08, "isotope": "2H", "quadrupole_coupling_size_MHz": 0.216, "highest_NQR_line_MHz": 0.166}, "H4": {"Vzz_1e21_V_per_m2": 4.17, "asymmetry": 0.07, "isotope": "2H", "quadrupole_coupling_size_MHz": 0.288, "highest_NQR_line_MHz": 0.221}}}, "structure": {"cell": {"a": 6.816, "b": 10.601, "c": 5.824, "beta": 115.85}, "sites": [["Sr", "4e", 0.2915, 0.1187, 0.6463], ["Sn", "2a", 0, 0, 0], ["O", "4e", 0.0901, 0.1775, 0.9252], ["O", "4e", 0.1021, 0.5726, 0.2418], ["O", "4e", 0.3058, 0.5203, 0.7881], ["O", "4e", 0.4356, 0.7347, 0.4409], ["H", "4e", 0.0417, 0.7237, 0.6792], ["H", "4e", 0.2221, 0.6327, 0.3383], ["H", "4e", 0.3267, 0.6082, 0.8518], ["H", "4e", 0.5738, 0.2098, 0.2237]], "relaxed_in": "r²SCAN+rVV10", "starting_structure": "a calculated one from the Materials Project"}, "ground_state": {"method": "r²SCAN+rVV10", "program": "dft", "energy_above_hull_meV_per_atom": 38, "magnetic_order": "none"}, "notes_on_the_results": {"notes": ["By Löwdin's projections, O1's p orbital along the axis of Vzz holds 1.48 electrons, and the two across it 1.79 each on average; O3's p orbital along the axis of Vzz holds 1.50 electrons, and the two across it 1.78 each on average; O4's p orbital along the axis of Vzz holds 1.48 electrons, and the two across it 1.80 each on average. These counts move charge from anions to cations, so they compare only between sites with like neighbours, and to about 0.03 electron. In our tests such counts followed large changes of a gradient, but not always those of about 10%.", "Where the asymmetry is near 1, Vzz's sign and axis say little.", "The remaining notes are on the crystal's structure and ground state.", "The crystal's relaxation moved far from the starting structure.", "The crystal lies 38 meV per atom above another structure of this formula, a measured one (COD 1522227) in space group P2_1/c too but with its atoms arranged differently."]}, "run_times": {"this_property": ["r²SCAN+rVV10 single point with electric field gradients (38 atoms, 108 k-points): 15 s on 16 vCPUs (AMD EPYC).", "r²SCAN+rVV10 single point (38 atoms, 108 k-points): 20 s on 16 vCPUs (AMD EPYC).", "Together these used 9.3 vCPU-minutes."]}}